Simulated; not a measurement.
{"formula": "Na3InBr4", "space_group": "P2/c", "property": "electric field gradients and quadrupole couplings", "method": {"name": "r²SCAN+rVV10", "program": "dft", "known_error": "In our tests on 74 crystals, 83 quadrupole couplings of various elements lay typically 10% from the measured ones, and within 25% four times in five, though small ones can be far off."}, "notes": ["The gradients are for atoms at rest. Vzz is the tensor's principal value of largest size. A coupling is the size of eQVzz/h, for the isotope's tabulated quadrupole moment Q (Stone, IAEA, INDC(NDS)-0833, 2021). A site's number counts its element's sites in the structure's order.", "Spin–orbit coupling is left out, which can move the gradients at and beside In. In our tests it moved some heavy elements' by next to nothing, and Bi's in Bi₂Se₃ by over half.", "The remaining notes are on the crystal's structure and ground state.", "The gap of a halide in r²SCAN+rVV10 is typically 25 to 35% too narrow, by our tests."], "caution": "Some of these results are doubtful; see the notes after them.", "values": {"sites": {"Na1": {"Vzz_1e21_V_per_m2": 0.55, "asymmetry": 0.04, "isotope": "23Na", "quadrupole_coupling_size_MHz": 1.39, "highest_NQR_line_MHz": 0.695}, "Na2": {"Vzz_1e21_V_per_m2": -0.65, "asymmetry": 0.41, "isotope": "23Na", "quadrupole_coupling_size_MHz": 1.64, "highest_NQR_line_MHz": 0.844}, "Na3": {"Vzz_1e21_V_per_m2": -0.187, "asymmetry": 0.93, "isotope": "23Na", "quadrupole_coupling_size_MHz": 0.47, "highest_NQR_line_MHz": 0.267}, "In": {"Vzz_1e21_V_per_m2": 1.03, "asymmetry": 0.23, "isotope": "115In", "quadrupole_coupling_size_MHz": 19.2, "highest_NQR_line_MHz": 3.19}, "Br1": {"Vzz_1e21_V_per_m2": 1.27, "asymmetry": 0.34, "Vzz_axis": "at 13° to its shortest bond (to Na)", "isotope": "79Br", "quadrupole_coupling_size_MHz": 9.49, "highest_NQR_line_MHz": 4.84}, "Br2": {"Vzz_1e21_V_per_m2": 2.32, "asymmetry": 0.09, "Vzz_axis": "along its bonds to In and Na", "isotope": "79Br", "quadrupole_coupling_size_MHz": 17.3, "highest_NQR_line_MHz": 8.68}}}, "structure": {"cell": {"a": 7.515, "b": 8.663, "c": 7.391, "beta": 109.52}, "sites": [["Na", "2e", 0, 0.1163, 0.25], ["Na", "2e", 0, 0.6251, 0.25], ["Na", "2f", 0.5, 0.8778, 0.25], ["In", "2f", 0.5, 0.377, 0.25], ["Br", "4g", 0.22, 0.3557, 0.4994], ["Br", "4g", 0.248, 0.1154, 0.9898]], "relaxed_in": "r²SCAN+rVV10", "starting_structure": "a calculated one from the Alexandria database"}, "ground_state": {"method": "r²SCAN+rVV10", "program": "dft", "energy_above_hull_meV_per_atom": 40, "magnetic_order": "none"}, "notes_on_the_results": {"notes": ["By Löwdin's projections, Br1's p orbital along the axis of Vzz holds 1.85 electrons, and the two across it 1.88 each on average; Br2's p orbital along the axis of Vzz holds 1.84 electrons, and the two across it 1.91 each on average. These counts move charge from anions to cations, so they compare only between sites with like neighbours, and to about 0.03 electron. In our tests an imbalance of under 0.2 electron followed the gradient poorly.", "Where the asymmetry is near 1, Vzz's sign and axis say little."]}, "run_times": {"this_property": ["r²SCAN+rVV10 single point with electric field gradients (16 atoms, 90 k-points): 13 s on 16 vCPUs (Intel Xeon).", "r²SCAN+rVV10 single point (16 atoms, 90 k-points): 20 s on 16 vCPUs (Intel Xeon).", "Together these used 8.8 vCPU-minutes."]}}